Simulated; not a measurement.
{"formula": "Ga2O3", "space_group": "R-3c", "property": "a dopant's or impurity's charge states, levels and formation energy", "of": {"defect": "interstitial P"}, "series": ["Guests between the atoms in Ga2O3 (R-3c)", "P between the atoms in different crystals"], "results": {"r²SCAN": {"method": {"name": "r²SCAN supercell at one k-point, searched from several starting structures in PBEsol, corrected for its size, and set against HSE06's band edges, with the energies of the states that are stable or nearly so from a larger supercell of 190 atoms", "program": "VASP 6.6.1 for the supercells and the alignment of the band edges, and our DFT code for the host's permittivities, gap in HSE06 and competing phases, with our own scripts for the search, the relaxations and the size correction", "known_error": "As it's run here, against 10 measured levels of interstitials (all in Si or Ge), this method was 0.08 eV off on average, or 7% of the gap (18% at worst), where guessing mid-gap is 27% off. Any that it didn't find in the gap (2) count as at its edge. That passed our mark. The tests of the method as it's run here weren't blind: the calculation, and our rules for which values count, were refined after results on those cases had been seen, though nothing was fitted to them. Formation energies were checked only for 8 interstitial 3d metals in Si, and were 0.43 eV (16%) from measured ones on average, and mostly too low.", "formation_energies": "They are VASP's, all lowered by 0.15 eV, which is our DFT code's difference from it on single points at a charge of +3, each with its own elements. That is because VASP's PAW files here are lighter. At a charge of +5 the shifted energy still lies about 0.23 eV above our DFT code's."}, "values": {"host_band_gap_in_HSE06_eV": 4.64, "stable_charges": [5, 3, 1, 0], "transition_levels": [{"charges": "+5/+3", "above_valence_band_eV": 2.19, "below_conduction_band_eV": 2.44}, {"charges": "+3/+1", "above_valence_band_eV": 3.93, "below_conduction_band_eV": 0.71}, {"charges": "+1/0", "rests_on": "a hydrogen-like model with r²SCAN's band mass", "above_valence_band_eV": 4.62, "below_conduction_band_eV": 0.02, "kind": "shallow donor"}], "formation_energy_with_fermi_level_at_valence_band_top_eV": {"+5": -9.79, "+4": -7.43, "+3": -5.41, "+1": 2.46, "0": 7.08, "-1": 11.85}, "formation_energy_with_fermi_level_in_mid_gap_eV": 1.55, "growth_for_these_energies": {"favours_the_defect": "most", "chemical_potentials_from_elements_at_0_K_eV": {"P": -0.71}, "in_equilibrium_with": ["solid GaP from the Materials Project", "solid Ga₃O₃(PO₄) from the Materials Project"]}, "capture_of_a_carrier": {"charge_before": 4, "captures": "hole", "zero_phonon_line_eV": 2.36, "relaxation_energy_eV": 2.01, "mean_phonon_energy_meV": null, "huang_rhys_factor": null, "classical_barrier_to_nonradiative_capture_eV": null, "emission_peak_if_radiative_eV": null, "emission_width_at_300_K_eV": null}}, "bader_charges": {"method": "Bader's partition of r²SCAN's density in our DFT code, on VASP's structures and spins, in units of e. They are usually much smaller than formal charges.", "by_the_cell's_charge": {"+5": {"guest": 3.77, "nearest_neighbours": [{"element": "O", "count": 6, "mean_charge": -1.44, "in_the_perfect_crystal": -1.34}]}, "+3": {"guest": 2.51, "nearest_neighbours": [{"element": "O", "count": 3, "mean_charge": -1.48, "in_the_perfect_crystal": -1.34}]}, "+1": {"guest": 1.34, "nearest_neighbours": [{"element": "O", "count": 3, "mean_charge": -1.4, "in_the_perfect_crystal": -1.34}]}}}, "second_code": {"method": "Our DFT code repeated the stable states in r²SCAN as single points on VASP's structures and spins, with its own PAW files and its own energies of the elements. It then searched each for a lower electronic state, with the spin free and the atoms held. The structures, the band edges, any change in a larger supercell and any hydrogen-like estimate are taken from the first calculation, so those aren't checked.", "levels_above_valence_band": {"(+5/+3)": {"VASP_eV": 2.19, "dft_eV": 2.31, "difference_as_percent_of_the_gap": 2.5}, "(+3/+1)": {"VASP_eV": 3.93, "dft_eV": 3.92, "difference_as_percent_of_the_gap": -0.2}}, "formation_energy_from_the_elements_in_mid_gap": {"dft_eV": 0.84, "difference_as_percent": -15.3}, "search_by_charge": {"+5": "It found no state more than 0.05 eV lower.", "+3": "It found no state more than 0.05 eV lower.", "+1": "It found no state more than 0.05 eV lower."}}}, "HSE06": {"method": {"name": "HSE06 supercell at one k-point, with the atoms relaxed from where r²SCAN left them after a search in PBEsol, and corrected for its size, with r²SCAN's changes of energy in a larger supercell of 190 atoms", "program": "Our DFT code, after the semilocal runs in VASP 6.6.1, with our own scripts for the search, the relaxations and the size correction", "known_error": "As it's run here, against 9 measured levels of interstitials (all in Si or Ge), this method was 0.13 eV off on average, or 12% of the gap (28% at worst), where guessing mid-gap is 26% off. Any that it didn't find in the gap (2) count as at its edge. That missed our pass mark, since it lacked over a fifth of the levels. It gave no value for 1 more. The tests of the method as it's run here weren't blind: the calculation, and our rules for which values count, were refined after results on those cases had been seen, though nothing was fitted to them."}, "values": {"host_band_gap_eV": 4.64, "stable_charges": [5, 3, 1, 0], "transition_levels": [{"charges": "+5/+3", "above_valence_band_eV": 2.45, "below_conduction_band_eV": 2.19}, {"charges": "+3/+1", "above_valence_band_eV": 3.96, "below_conduction_band_eV": 0.68}, {"charges": "+1/0", "rests_on": "a hydrogen-like model with r²SCAN's band mass", "above_valence_band_eV": 4.62, "below_conduction_band_eV": 0.02, "kind": "shallow donor"}]}}, "DD-RSH-CAM": {"method": {"name": "DD-RSH-CAM supercell at one k-point, with the atoms relaxed from where r²SCAN left them after a search in PBEsol, and corrected for its size, with r²SCAN's changes of energy in a larger supercell of 190 atoms", "program": "Our DFT code, after the semilocal runs in VASP 6.6.1, with our own scripts for the search, the relaxations and the size correction", "known_error": "As it's run here, against 9 measured levels of interstitials (all in Si or Ge), this method was 0.23 eV off on average, or 20% of the gap (54% at worst), and mostly too high, where guessing mid-gap is 26% off. Any that it didn't find in the gap (2) count as at its edge. That missed our pass mark, since it lacked over a fifth of the levels. It gave no value for 1 more. The tests of the method as it's run here weren't blind: the calculation, and our rules for which values count, were refined after results on those cases had been seen, though nothing was fitted to them."}, "values": {"host_band_gap_eV": 5.89, "stable_charges": [5, 3, 1, -1], "further_charges_may_be_stable": true, "transition_levels": [{"charges": "+5/+3", "above_valence_band_eV": 3.32, "below_conduction_band_eV": 2.57}, {"charges": "+3/+1", "above_valence_band_eV": 4.94, "below_conduction_band_eV": 0.95}, {"charges": "+1/-1", "above_valence_band_eV": 5.62, "below_conduction_band_eV": 0.27}]}}}, "formation_energy_from_the_elements_in_mid_gap": {"about": "The guest comes from its element at 0 K, and any atom that it replaces returns to its own, so no compound limits their chemical potentials. The Fermi level is in the middle of HSE06's gap, and each method has its own lowest charge there. The elements have r²SCAN's structures and magnetic orders in each method, but for weak moments and moves worth under 0.05 eV, and any change that r²SCAN found in a larger supercell is added in each. Unless it's noted otherwise, the r²SCAN and rev-vdW-DF2 values are VASP's, shifted by our DFT code's difference from it on single points in r²SCAN. The HSE06 value comes from the same code and supercells as its levels, with no dispersion forces. The rev-vdW-DF2 value comes from single points in VASP on r²SCAN's structures and spins, at each charge within 0.5 eV of the lowest in r²SCAN. HSE06's and rev-vdW-DF2's formation energies haven't been checked against measurements. The charge in mid-gap is +3 in r²SCAN, +5 in HSE06, +3 in rev-vdW-DF2.", "r²SCAN": {"program": "VASP, shifted towards our DFT code", "charge": 3, "energy_eV": 0.84}, "HSE06": {"program": "our DFT code", "charge": 5, "energy_eV": 0.34, "by_charge_with_fermi_level_at_valence_band_top_eV": {"+5": -11.26, "+3": -6.36, "+1": 1.56}}, "rev-vdW-DF2": {"program": "VASP, shifted towards our DFT code", "charge": 3, "energy_eV": 1.0}, "agreement": {"on_the_sign": "they agree", "spread_eV": 0.66, "spread_as_percent_of_the_mean_size": 91}}, "explaining_quantities": {"about": "These are for the first supercell, and the charges that came out stable, except those whose energy is only an estimate. Each functional relaxes from the last one's structure, and stops once it's predicted to gain under 8 meV more (16 in r²SCAN, after its first step), so distances may be a few hundredths of an Å off its own minimum, or still the last one's. One k-point can split bonds that should be equal, by as much as 6% for a soft centre in a narrow gap, and so a splitting of that size doesn't show a real distortion. A guest's move off its site may be false too. Orbitals are Kohn–Sham ones at the supercell's one k-point, which misses the band edges, and count from that functional's own valence-band top with no correction for the cell's charge, so they aren't transition levels. The nearest atoms needn't all be bonded.", "host_band_edges_on_r²SCAN's_structure_with_the_mean_potentials_aligned": {"r²SCAN": {"valence_band_top_eV": 0.0, "conduction_band_bottom_eV": 3.54}, "HSE06": {"valence_band_top_eV": -0.8, "conduction_band_bottom_eV": 3.83}}, "host_static_permittivity_in_r²SCAN_principal_values": [12.3, 12.3, 18.1], "r²SCAN": {"moments_and_shares": "within VASP's atomic spheres", "by_charge": {"+5": {"nearest_atoms_Å": {"O": [1.72, 1.72, 1.72, 1.72, 1.72, 1.72]}, "largest_move_of_a_host_atom_Å": 0.51, "the_cell's_moment_μB": 0, "highest_filled_orbital": {"eV": -0.2, "percent_on_the_guest": 0}, "lowest_empty_orbital": {"eV": 4.35, "percent_on_the_guest": 1}}, "+3": {"nearest_atoms_Å": {"O": [1.59, 1.59, 1.59], "Ga": [2.25]}, "largest_move_of_a_host_atom_Å": 1.41, "the_cell's_moment_μB": 0, "highest_filled_orbital": {"eV": 1.59, "percent_on_the_guest": 24}, "lowest_empty_orbital": {"eV": 4.57, "percent_on_the_guest": 1}}, "+1": {"nearest_atoms_Å": {"O": [1.75, 1.76, 1.77], "Ga": [2.17, 2.17]}, "largest_move_of_a_host_atom_Å": 0.75, "the_cell's_moment_μB": 0, "highest_filled_orbital": {"eV": 2.05, "percent_on_the_guest": 15}, "lowest_empty_orbital": {"eV": 4.81, "percent_on_the_guest": 1}}}}, "HSE06": {"moments_and_shares": "Hirshfeld's and Voronoi's, in our DFT code", "by_charge": {"+5": {"nearest_atoms_Å": {"O": [1.71, 1.71, 1.71, 1.71, 1.71, 1.71]}, "largest_move_of_a_host_atom_Å": 0.5, "the_cell's_moment_μB": 0, "highest_filled_orbital": {"eV": -0.2, "percent_on_the_guest": 0}, "lowest_empty_orbital": {"eV": 5.53, "percent_on_the_guest": 1}}, "+3": {"nearest_atoms_Å": {"O": [1.59, 1.59, 1.59], "Ga": [2.24]}, "largest_move_of_a_host_atom_Å": 1.42, "the_cell's_moment_μB": 0, "highest_filled_orbital": {"eV": 1.71, "percent_on_the_guest": 30}, "lowest_empty_orbital": {"eV": 5.71, "percent_on_the_guest": 1}}, "+1": {"nearest_atoms_Å": {"O": [1.75, 1.75, 1.76], "Ga": [2.18, 2.19]}, "largest_move_of_a_host_atom_Å": 0.76, "the_cell's_moment_μB": 0, "highest_filled_orbital": {"eV": 2.31, "percent_on_the_guest": 22}, "lowest_empty_orbital": {"eV": 5.94, "percent_on_the_guest": 1}}}}, "DD-RSH-CAM": {"moments_and_shares": "Hirshfeld's and Voronoi's, in our DFT code", "by_charge": {"+5": {"nearest_atoms_Å": {"O": [1.69, 1.69, 1.7, 1.7, 1.7, 1.7]}, "largest_move_of_a_host_atom_Å": 0.49, "the_cell's_moment_μB": 0, "highest_filled_orbital": {"eV": -0.21, "percent_on_the_guest": 0}, "lowest_empty_orbital": {"eV": 6.83, "percent_on_the_guest": 1}}, "+3": {"nearest_atoms_Å": {"O": [1.57, 1.57, 1.57], "Ga": [2.24]}, "largest_move_of_a_host_atom_Å": 1.43, "the_cell's_moment_μB": 0, "highest_filled_orbital": {"eV": 1.99, "percent_on_the_guest": 32}, "lowest_empty_orbital": {"eV": 7.03, "percent_on_the_guest": 1}}, "+1": {"nearest_atoms_Å": {"O": [1.75, 1.75, 1.76], "Ga": [2.18]}, "largest_move_of_a_host_atom_Å": 0.77, "the_cell's_moment_μB": 0, "highest_filled_orbital": {"eV": 2.61, "percent_on_the_guest": 22}, "lowest_empty_orbital": {"eV": 7.27, "percent_on_the_guest": 1}}, "-1": {"nearest_atoms_Å": {"O": [1.56], "Ga": [2.16, 2.17, 2.22]}, "largest_move_of_a_host_atom_Å": 1.37, "the_cell's_moment_μB": 0, "highest_filled_orbital": {"eV": 2.67, "percent_on_the_guest": 30}, "lowest_empty_orbital": {"eV": 7.36, "percent_on_the_guest": 1}}}}}, "structure": {"host": {"relaxed_in": "r²SCAN", "relaxed_by": "our DFT code", "cell": {"a": 4.986, "c": 13.444}, "sites": [["Ga", "12c", 0, 0, 0.1446], ["O", "18e", 0.3036, 0, 0.25]], "starting_structure": "a measured one from the Crystallography Open Database"}, "defect_in_r²SCAN": {"supercell_vectors_Å": [[-4.986, -8.635, 0.0], [-9.971, 0.0, 0.0], [-4.986, -2.878, -8.962]], "the_16_nearest_atoms_from_the_guest_by_charge_Å": {"+5": [["O", 0.73, -1.19, 0.99], ["O", -0.73, 1.19, -0.99], ["O", 1.4, 0.03, -0.99], ["O", -1.4, -0.03, 0.99], ["O", -0.67, -1.23, -0.99], ["O", 0.67, 1.23, 0.99], ["Ga", 0.0, 0.0, 2.45], ["Ga", 0.0, 0.0, -2.45], ["Ga", 2.58, -1.47, 0.32], ["Ga", 2.56, 1.51, -0.32], ["Ga", -2.59, 1.46, -0.32], ["Ga", -0.03, 2.97, 0.32], ["Ga", 0.02, -2.97, -0.32], ["Ga", -2.56, -1.51, 0.32], ["O", 3.2, 0.17, 1.1], ["O", 1.46, 2.86, -1.1]], "+3": [["O", -1.48, 0.08, 0.56], ["O", 0.67, -1.32, 0.56], ["O", 0.81, 1.25, 0.56], ["Ga", -0.01, -0.01, -2.25], ["O", -1.06, 1.55, -1.9], ["O", 1.86, 0.15, -1.91], ["O", -0.81, -1.7, -1.9], ["Ga", 2.54, 1.43, -0.45], ["Ga", -2.51, 1.49, -0.45], ["Ga", -0.03, -2.92, -0.45], ["Ga", -2.46, -1.46, 1.34], ["Ga", 2.49, -1.41, 1.34], ["Ga", -0.03, 2.86, 1.34], ["O", -0.76, 1.59, 2.74], ["O", 1.77, -0.13, 2.73], ["O", -1.0, -1.47, 2.74]], "+1": [["O", -1.75, -0.01, -0.01], ["O", 0.87, -1.52, 0.01], ["O", 0.88, 1.53, 0.0], ["Ga", 0.0, 0.0, 2.17], ["Ga", 0.0, 0.0, -2.17], ["O", -1.04, -1.51, 2.34], ["O", -1.05, 1.51, -2.35], ["O", -0.78, -1.66, -2.35], ["O", 1.84, -0.15, 2.34], ["O", -0.79, 1.67, 2.34], ["O", 1.84, 0.15, -2.35], ["Ga", -2.55, 1.47, -0.88], ["Ga", 0.0, -2.94, -0.88], ["Ga", 2.55, -1.47, 0.88], ["Ga", -2.55, -1.48, 0.88], ["Ga", 0.0, 2.95, 0.88]]}}}, "notes": {"on all the methods": ["Charges from +5 to −3 were calculated, in a supercell of 80 atoms whose images lie 10.0 Å apart. There, at one mean-value k-point, away from Γ, VASP relaxed 112 defect structures with PBEsol, and then, with r²SCAN, the best at each charge that the defect held. A relaxation stops, often at its first step in the second functional, once it is predicted to gain under 4 meV more in the first or 8 meV in the second (16 after its first step), and that gain is counted. One that runs out of steps may have up to 50 meV left. The size correction (after Kumagai and Oba) uses a static permittivity of 12.3 to 18.1 by axis. Of the structures in PBEsol, 60 began from random places, at charges of +5, +4, +3, +1 and −1, and three of these came to no usable end. Where PBEsol left other forms near the best there, the lowest few were relaxed in r²SCAN too. Last, 13 in PBEsol began from the best structure of a nearby charge. That stage found no clearly lower state that is counted.", "Only its likeliest places and some random ones were calculated, so a lower one may have been missed.", "A guest that takes a host atom's site, and leaves that atom between the others, can count as this defect too, but the search often misses such forms. The values aren't compared with those of the two as separate defects, which may cost less.", "Only the nearest neighbours are listed, so longer bonds may be left out.", "Every value leaves out spin–orbit coupling, which in r²SCAN hardly changes the host's gap.", "The host was relaxed with its symmetry kept. On a coarser k-mesh that both codes took, VASP's gap with the supercell's PAW files differs from our DFT code's in HSE06 by −0.019 eV (−0.4%), and in DD-RSH-CAM by −0.041 eV (−0.7%). The conduction-band bottom is set by our DFT code's gap, so depths below it from VASP's cells would change by as much against VASP's own.", "DD-RSH-CAM's share of exact exchange comes from the electronic permittivity in r²SCAN, and wasn't made self-consistent. Fitted to the screening in the random-phase approximation on r²SCAN's bands, its inverse range is 1.53 Å⁻¹.", "The search can still miss a lower structure. In 91 settled defects of a random sample, twelve further random starting structures at each charge that they held lowered the least energy at some Fermi level by over 0.1 eV in 11, in r²SCAN's first supercell. The median of those falls was 0.4 eV (17% of the gap), and the largest 1.9 eV. Counting unstable charges too, 27 of 424 states fell by over 0.1 eV. This record's values include no such further random structures.", "To scale any error here, 0.1 eV is 2.2% of this crystal's gap in HSE06. The tests and other runs of ours that the methods' notes cite mostly used earlier builds of the programs."], "on r²SCAN": ["Aligned by the mean electrostatic potential, HSE06's valence-band top lies 0.80 eV below r²SCAN's, and its conduction-band bottom 0.29 eV above r²SCAN's, whose gap is 3.54 eV with the supercell's settings. Unless it is said below, a deep level stays put while those edges move, so its depth changes by that edge's shift.", "With r²SCAN, VASP also relaxed the states that are stable or nearly so in a larger supercell, of 190 atoms whose images lie 13.3 Å apart, and corrected them likewise. That changed their energies by −0.08 eV at +5, −0.10 eV at +4, −0.24 eV at +3, −0.21 eV at +2, −0.21 eV at +1 and −0.30 eV at −1. The results include those changes, while the structures and the relaxation that follows a capture are the first cell's. Any other charge takes the change of the nearest one that was repeated. Counting from the valence-band top, the first cell alone gave (+5/+3) at 2.27 eV; (+3/+1) at 3.92 eV; (+1/0) shallow, about 0.018 eV from the conduction-band bottom by a hydrogen-like model. A still larger cell might move the formation energy by up to as much again, either way.", "The level (+5/+3) takes more than one electron at once (negative U), and there the charge +4 lies 0.17 eV higher. The level (+3/+1) takes more than one electron at once (negative U), and there the charge +2 lies 0.55 eV higher by a hydrogen-like estimate. The level (+1/0) is shallow: no deeper state of its electron was found by a search that began in PBEsol, and a hydrogen-like model with a calculated band mass of 0.26 free-electron masses binds it by roughly 0.018 eV. No negative state was found to be stable in the gap (though the crossing (+1/−1) lies only 0.06 eV inside the conduction band).", "At a charge of +1, it has 3 O at 1.76 Å, and 2 Ga atoms have moved 0.8 Å away from it. At a charge of +3, it has 3 O at 1.59 Å, and 2 Ga atoms have moved 1.3 to 1.4 Å away from it. At a charge of +5, it has 6 O at 1.72 Å.", "At a charge of −1 it or the atoms near it can rearrange, but the best such structure that was found misses being stable by 0.13 eV where it comes nearest: it has 1 O at 1.58 Å, and one O atom has moved 1.5 Å away from it.", "From its element at 0 K, whatever else that would form, it costs 0.71 eV less.", "At a charge of +4 the defect can capture a hole from the valence-band top, which frees 2.36 eV. The atoms then rearrange, by 25.7 amu^½ Å in mass-weighted distance, and give 2.01 eV to phonons, so the emission peaks at 0.35 eV. Of that relaxation, 0.29 eV is the correction for the cell's size, mostly for the ions' polarisation beyond it. The motion and its forces are only those within the cell. An atom moves by 1.5 Å or more, even to the nearest copy of the final structure. Any error in HSE06's gap passes into these energies. So this capture's relaxation probably includes a step from one well to another, which one pair of parabolas doesn't describe, and no phonon energy, Huang–Rhys factor, barrier or width is given. This capture is at the level (+5/+4), 2.36 eV above the valence-band top and 2.28 eV below the conduction-band bottom. That isn't among the levels above, since the state at a charge of +4 misses being stable by 0.17 eV where it comes nearest. In that state, with one unpaired electron and 38% of the atoms' spin on one P, it has 3 O at 1.55 Å, and 2 Ga atoms have moved 1.4 to 1.6 Å away from it. By these energies so much of what the capture frees goes to phonons that it would hardly give light, so its peak is only for information. The hole is taken from its band's edge, though by this method it first traps itself in this crystal, by 0.56 eV, which would lower the zero-phonon line by as much. In our tests of an earlier version of this method in GaN, emission peaks were 0.15 to 0.9 eV too low, or 4 to 26% of its gap.", "At a charge of +5 the correction for the cell's size is 4.5 eV. It takes the charge as a point, and hasn't been tested here at so high a charge, so what rests on that state is less sure than usual.", "With the Fermi level at the valence-band top, the formation energy is 22.78 eV at a charge of −3. By these runs that charge is never stable, and in a larger cell the defect may not keep it.", "O₂ is taken as no richer than at 1000 K and 1 bar, and all else is at 0 K. With the Fermi level less than 1.96 eV above the valence-band top its energy is below zero, so it would form until it had pushed the Fermi level back.", "The size correction reaches 4.5 eV in the first supercell, so the energy at a charge of +5, +4 and +3 is less sure. HSE06 often makes so wide a gap too narrow, by a few tenths of an eV or, in the widest, by over 2 eV, so levels may lie further from one edge or both than is given, and one just inside the true gap may be missed. The edges' error also passes into the formation energies of charged states, and of those with a shallow or localised carrier.", "The chemical potentials rest on energies at 0 K in r²SCAN, by our DFT code, of the elements, the host and any competing phases, each relaxed within its symmetry and searched for lower magnetic states in small cells. Those phases were picked from lists of known and predicted crystals by earlier calculations and learned potentials' estimates, so one may have been missed. Unmeasured cells that seem to be only the host with a little of the guest weren't counted."], "on HSE06": ["Our DFT code then relaxed the perfect cell and nine of the defect's structures in HSE06, on the same lattice. The perfect cell's atoms hardly moved. The valence-band top and the gap of 4.64 eV are HSE06's by our DFT code for the crystal's own cell, whose atoms were relaxed likewise, but on a k-mesh and with its symmetry kept. That hardly changed the gap.", "At each structure's end our DFT code searched for a lower electronic state, with the net spin free. The atoms were held in that search, so it can miss a state that is lower only once they have moved. For the states that count it found none more than 0.03 eV lower.", "With r²SCAN, VASP also relaxed the states that are stable or nearly so in a larger supercell, of 190 atoms whose images lie 13.3 Å apart, and corrected them likewise. That changed their energies by −0.08 eV at +5, −0.10 eV at +4, −0.24 eV at +3, −0.21 eV at +2, −0.21 eV at +1 and −0.30 eV at −1. HSE06 wasn't run in that cell, and its energies at those charges are given the same changes. Any other charge takes the change of the nearest one that was repeated.", "As the Fermi level rises through the gap, the defect's charge goes from +5 to +3, then +1, then 0. (+5/+3) lies 2.45 eV above the valence-band top and 2.19 eV below the conduction-band bottom. It takes more than one electron at once (negative U), and there the charge +4 lies 0.55 eV higher. (+3/+1) lies 3.96 eV above the valence-band top and 0.68 eV below the conduction-band bottom. It takes more than one electron at once (negative U), and there the charge +2 lies 0.52 eV higher by a hydrogen-like estimate. (+1/0) is shallow: no deeper state of its electron was found, and a hydrogen-like model with a calculated band mass of 0.26 free-electron masses binds it by roughly 0.018 eV. No negative state was found to be stable in the gap (though the crossing (+1/−1) lies only 0.07 eV inside the conduction band).", "Counting from the valence-band top, the study from r²SCAN's energies, in the same gap, has (+5/+3) at 2.19 eV; (+3/+1) at 3.93 eV; (+1/0) shallow, about 0.018 eV from the conduction-band bottom by a hydrogen-like model.", "At a charge of +1, it has 3 O at 1.76 Å, and 2 Ga atoms have moved 0.8 Å away from it. At a charge of +3, it has 3 O at 1.59 Å, and 2 Ga atoms have moved 1.3 to 1.4 Å away from it. At a charge of +5, it has 6 O at 1.71 Å.", "At a charge of −1 it can rearrange, but the best such structure that was found misses being stable by 0.15 eV where it comes nearest: it has 1 O at 1.58 Å, and one O atom has moved 1.4 Å away from it.", "The defect's own relaxation in HSE06 gained 0.02 eV at +5, 0.02 eV at +4, 0.03 eV at +3, 0.02 eV at +2, 0.02 eV at +1, 0.04 eV at 0, 0.07 eV at −1 and 0.05 eV at −3.", "At a charge of +5 the correction for the cell's size is 3.0 eV. It takes the charge as a point, and hasn't been tested here at so high a charge, so what rests on that state is less sure than usual.", "These further numbers aren't settled. Another state at a charge of 0 isn't counted, since some of the charge is in a band. If it is counted, then by HSE06's own states, at +5, +4, +3, +2, +1, 0, −1 and −3, (+1/0) lies 0.99 eV inside the conduction band. The energy of so spread an electron depends on the cell. At its one k-point, the perfect crystal's lowest empty level lies 1.18 eV above the conduction-band bottom, and the electron gains up to 0.17 eV by exchange with itself.", "A shallow level's depth isn't the hybrid's own, since the model takes the mass and permittivity that the study in r²SCAN used. HSE06 often makes so wide a gap too narrow, by a few tenths of an eV or, in the widest, by over 2 eV, so levels may lie further from one edge or both than is given, and one just inside the true gap may be missed."], "on DD-RSH-CAM": ["Our DFT code then relaxed the perfect cell and nine of the defect's structures in DD-RSH-CAM, on the same lattice. The perfect cell's atoms moved by up to 0.01 Å, which gained 0.00 eV, and the defect's structures were given the same moves beforehand. The valence-band top and the gap of 5.89 eV are DD-RSH-CAM's by our DFT code for the crystal's own cell, whose atoms were relaxed likewise, but on a k-mesh and with its symmetry kept. That hardly changed the gap. DD-RSH-CAM's share of exact exchange falls from 100% at short range to 25% at long range, which is the inverse of the crystal's electronic permittivity, and is half way between at 0.3 Å.", "At each structure's end our DFT code searched for a lower electronic state, with the net spin free. The atoms were held in that search, so it can miss a state that is lower only once they have moved. For the states that count it found none more than 0.03 eV lower.", "With r²SCAN, VASP also relaxed the states that are stable or nearly so in a larger supercell, of 190 atoms whose images lie 13.3 Å apart, and corrected them likewise. That changed their energies by −0.08 eV at +5, −0.10 eV at +4, −0.24 eV at +3, −0.21 eV at +2, −0.21 eV at +1 and −0.30 eV at −1. DD-RSH-CAM wasn't run in that cell, and its energies at those charges are given the same changes. Any other charge takes the change of the nearest one that was repeated.", "As the Fermi level rises through the gap, the defect's charge goes from +5 to +3, then +1, then −1. (+5/+3) lies 3.32 eV above the valence-band top and 2.57 eV below the conduction-band bottom. It takes more than one electron at once (negative U), and there the charge +4 lies 0.55 eV higher. (+3/+1) lies 4.94 eV above the valence-band top and 0.95 eV below the conduction-band bottom. It takes more than one electron at once (negative U), and there the charge +2 lies 0.89 eV higher. (+1/−1) lies 5.62 eV above the valence-band top and 0.27 eV below the conduction-band bottom. It takes more than one electron at once (negative U), and there the charge 0 lies 0.25 eV higher by a hydrogen-like estimate.", "Counting from the valence-band top, the study from r²SCAN's energies, in HSE06's gap of 4.6 eV, has (+5/+3) at 2.19 eV; (+3/+1) at 3.93 eV; (+1/0) shallow, about 0.018 eV from the conduction-band bottom by a hydrogen-like model. That puts (+5/+3) 2.44 eV and (+3/+1) 0.71 eV below HSE06's conduction-band bottom.", "At a charge of −1, it has 1 O at 1.56 Å, and one O atom has moved 1.4 Å away from it. At a charge of +1, it has 3 O at 1.75 Å, and 2 Ga atoms have moved 0.8 Å away from it. At a charge of +3, it has 3 O at 1.57 Å, and 2 Ga atoms have moved 1.3 to 1.4 Å away from it. At a charge of +5, it has 6 O at 1.70 Å.", "The defect's own relaxation in DD-RSH-CAM gained 0.08 eV at +5, 0.07 eV at +4, 0.07 eV at +3, 0.06 eV at +2, 0.05 eV at +1, 0.09 eV at 0, 0.14 eV at −1 and 0.14 eV at −3.", "At a charge of +5 the correction for the cell's size is 3.1 eV. It takes the charge as a point, and hasn't been tested here at so high a charge, so what rests on that state is less sure than usual.", "A charge of 0 came out stable in r²SCAN, and here its energy is only an estimate, so the level that skips it may be false.", "In our tests on oxides of Zn, Cd or main-group metals, DD-RSH-CAM's gap was usually wider than the measured one, in nine of them by 0.7 eV on average. So this gap may be too wide, and levels may lie nearer one edge or both than is given."]}, "run_times": ["HSE06 single point, with a search for lower states, in our DFT code (80 atoms): 212 s on 8 vCPUs (AMD EPYC).", "HSE06 relaxation, with a search for lower states, in our DFT code, 10 runs (80 to 81 atoms): 111 to 1,008 s each on 8 vCPUs (AMD EPYC, Intel Xeon).", "HSE06 band edges of the host in our DFT code (10 atoms): 11 s on 16 vCPUs (AMD EPYC).", "HSE06 relaxation of the host's own cell in our DFT code (10 atoms): 19 s on 8 vCPUs (AMD EPYC).", "DD-RSH-CAM single point, with a search for lower states, in our DFT code (80 atoms): 341 s on 8 vCPUs (AMD EPYC).", "DD-RSH-CAM relaxation, with a search for lower states, in our DFT code, 10 runs (80 to 81 atoms): 235 to 2,022 s each on 8 vCPUs (AMD EPYC, Intel Xeon).", "DD-RSH-CAM band edges of the host in our DFT code (10 atoms): 16 s on 16 vCPUs (AMD EPYC).", "DD-RSH-CAM relaxation of the host's own cell in our DFT code (10 atoms): 51 s on 8 vCPUs (AMD EPYC).", "DD-RSH-CAM band edges of the host in our DFT code (10 atoms): 34 s on 8 vCPUs (AMD EPYC).", "HSE06 single point of a reference in our DFT code (4 atoms): 20 s on 8 vCPUs (AMD EPYC).", "r²SCAN single point, with a search for lower states, in our DFT code, 4 runs (80 to 81 atoms): 33 to 138 s each on 8 vCPUs (AMD EPYC, Intel Xeon).", "r²SCAN single point of a reference in our DFT code (4 atoms): 3 s on 8 vCPUs (AMD EPYC)."]}